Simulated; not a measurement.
{"material": "amorphous Nb₀.₈Sn₀.₂O₁.₇₅N₀.₄₄ on 4H-SiC", "family": "amorphous insulators on GaN and silicon carbide", "design": {"channel": "4H-SiC", "host": "Nb", "guest": "Sn", "share": 0.2, "nitrogen": 0.2}, "what": "one periodic stack of amorphous Nb₀.₈Sn₀.₂O₁.₇₅N₀.₄₄ and 4H-SiC(0001), with two interfaces", "formula": "Nb24Sn6C120H24N16O60Si120", "method": "Quenched from the melt with the learned potential PET-MAD, and partly relaxed in r²SCAN with the channel's inner planes held. The barriers use this stack's line-up, HSE06 edges for the channel, and dielectric-dependent PBE0 edges for the vibrating glass. The channel is two mirrored halves, whose backs are capped with hydrogen and face each other across a gap.", "check_against_measurements": {"summary": "Barriers for holes were compared with 18 photoemission values from three groups, mostly of simple oxides on GaN. A change of insulator within one group's values was 0.63 eV off, against 1.03 eV for predicting no change, but among the metal oxides alone it was hardly better than predicting no change. Barriers for electrons failed the same check (1.6 eV off, no better than no change), and oxynitrides, the interface's own dipole and the other properties are unchecked.", "properties": {"barrier for holes": {"bar": "missed, with an error in a change of 0.63 eV, where 0.5 was allowed and predicting no change gives 1.03", "least_change_taken_as_resolved": "0.65 eV"}}, "failed": {"barrier for electrons": "an error in a change of 1.63 eV, against a bar of 0.50 and 1.60 for predicting no change"}}, "known_limit": "Against 12 measured cases on GaN and SiC, ten of this method's conduction edges were within about 0.8 eV, as often high as low. MgO's was about 3 eV too low, and that of an oxide of Al and Ti 1.5 eV too high. So a change in the barrier for electrons between insulators was no better than predicting none.", "caveats": ["By our own rule, a cell is partly crystallised if its cations' strongest Bragg peak is over half a perfect crystal's. Glassy ones have 0.15 to 0.4 of it, and some lie between.", "The hybrid's gaps of these glasses can miss those of real films by about 2 eV either way. Silica's is 9.9 eV against a measured 8.9 (Afanas'ev and Stesmans, 2000), and MgO's barriers on GaN are 2.3 eV for holes and 0.1 for electrons, against a measured 1.2 and 2.8 (Supardan and colleagues, 2019)."], "quench_ps": 13.8, "partly_crystallised": false, "strongest_bragg_peak_of_the_cations": 0.356, "barriers_ev": {"electrons": -0.348, "holes": 0.993}, "r2scan_gap_at_one_k_point_ev": 0.026, "largest_force_left_ev_angstrom": 0.622, "structure_from_learned_potential": {"lattice_angstrom": [[9.228, 5.328, 0.0], [-9.228, 5.328, 0.0], [0.0, 0.0, 49.716]], "sites_fractional": [["Si", 0.9975, 0.4983, 0.5543], ["Si", 0.1615, 0.8313, 0.5515], ["Si", 0.9977, 0.0014, 0.552], ["Si", 0.1645, 0.3355, 0.5522], ["Si", 0.3346, 0.6661, 0.5507], ["Si", 0.3331, 0.1657, 0.5515], ["Si", 0.4941, 0.4958, 0.5515], ["Si", 0.6686, 0.8368, 0.5513], ["Si", 0.4939, 0.9962, 0.5506], ["Si", 0.6604, 0.3343, 0.553], ["Si", 0.8326, 0.6662, 0.5517], ["Si", 0.8317, 0.1723, 0.5514], ["C", 0.1645, 0.6655, 0.5399], ["C", 0.3281, 0.9975, 0.5383], ["C", 0.1663, 0.1678, 0.5396], ["C", 0.331, 0.4993, 0.5381], ["C", 0.4999, 0.833, 0.5379], ["C", 0.4968, 0.3321, 0.5383], ["C", 0.6644, 0.6656, 0.5397], ["C", 0.8333, 0.0041, 0.5385], ["C", 0.662, 0.1672, 0.5395], ["C", 0.8315, 0.4982, 0.5397], ["C", 0.9977, 0.8341, 0.5387], ["C", 0.9988, 0.3358, 0.539], ["Si", 0.1657, 0.666, 0.5013], ["Si", 0.3321, 0.9994, 0.5006], ["Si", 0.1666, 0.167, 0.5012], ["Si", 0.3328, 0.4996, 0.5006], ["Si", 0.5001, 0.8332, 0.5004], ["Si", 0.4995, 0.3331, 0.5007], ["Si", 0.6662, 0.6663, 0.5012], ["Si", 0.8335, 0.0009, 0.5008], ["Si", 0.6659, 0.1671, 0.5011], ["Si", 0.833, 0.4992, 0.5015], ["Si", 0.9997, 0.8336, 0.5008], ["Si", 0.9999, 0.3342, 0.5011], ["C", 0.1667, 0.5, 0.488], ["C", 0.3333, 0.8333, 0.488], ["C", 0.1667, 1.0, 0.488], ["C", 0.3333, 0.3333, 0.488], ["C", 0.5, 0.6667, 0.488], ["C", 0.5, 0.1667, 0.488], ["C", 0.6667, 0.5, 0.488], ["C", 0.8333, 0.8333, 0.488], ["C", 0.6667, 1.0, 0.488], ["C", 0.8333, 0.3333, 0.488], ["C", 0.0, 0.6667, 0.488], ["C", 0.0, 0.1667, 0.488], ["Si", 0.1667, 0.5, 0.4499], ["Si", 0.3333, 0.8333, 0.4499], ["Si", 0.1667, 1.0, 0.4499], ["Si", 0.3333, 0.3333, 0.4499], ["Si", 0.5, 0.6667, 0.4499], ["Si", 0.5, 0.1667, 0.4499], ["Si", 0.6667, 0.5, 0.4499], ["Si", 0.8333, 0.8333, 0.4499], ["Si", 0.6667, 1.0, 0.4499], ["Si", 0.8333, 0.3333, 0.4499], ["Si", 0.0, 0.6667, 0.4499], ["Si", 0.0, 0.1667, 0.4499], ["C", 0.1667, 0.6667, 0.4372], ["C", 0.3333, 0.0, 0.4372], ["C", 0.1667, 0.1667, 0.4372], ["C", 0.3333, 0.5, 0.4372], ["C", 0.5, 0.8333, 0.4372], ["C", 0.5, 0.3333, 0.4372], ["C", 0.6667, 0.6667, 0.4372], ["C", 0.8333, 0.0, 0.4372], ["C", 0.6667, 0.1667, 0.4372], ["C", 0.8333, 0.5, 0.4372], ["C", 0.0, 0.8333, 0.4372], ["C", 0.0, 0.3333, 0.4372], ["Si", 0.1667, 0.6667, 0.3993], ["Si", 0.3333, 0.0, 0.3993], ["Si", 0.1667, 0.1667, 0.3993], ["Si", 0.3333, 0.5, 0.3993], ["Si", 0.5, 0.8333, 0.3993], ["Si", 0.5, 0.3333, 0.3993], ["Si", 0.6667, 0.6667, 0.3993], ["Si", 0.8333, 0.0, 0.3993], ["Si", 0.6667, 0.1667, 0.3993], ["Si", 0.8333, 0.5, 0.3993], ["Si", 0.0, 0.8333, 0.3993], ["Si", 0.0, 0.3333, 0.3993], ["C", 1.0, 0.5, 0.3867], ["C", 0.1667, 0.8333, 0.3867], ["C", 0.0, 0.0, 0.3867], ["C", 0.1667, 0.3333, 0.3867], ["C", 0.3333, 0.6667, 0.3867], ["C", 0.3333, 0.1667, 0.3867], ["C", 0.5, 0.5, 0.3867], ["C", 0.6667, 0.8333, 0.3867], ["C", 0.5, 1.0, 0.3867], ["C", 0.6667, 0.3333, 0.3867], ["C", 0.8333, 0.6667, 0.3867], ["C", 0.8333, 0.1667, 0.3867], ["Si", 1.0, 0.5, 0.3486], ["Si", 0.1667, 0.8333, 0.3486], ["Si", 0.0, 0.0, 0.3486], ["Si", 0.1667, 0.3333, 0.3486], ["Si", 0.3333, 0.6667, 0.3486], ["Si", 0.3333, 0.1667, 0.3486], ["Si", 0.5, 0.5, 0.3486], ["Si", 0.6667, 0.8333, 0.3486], ["Si", 0.5, 1.0, 0.3486], ["Si", 0.6667, 0.3333, 0.3486], ["Si", 0.8333, 0.6667, 0.3486], ["Si", 0.8333, 0.1667, 0.3486], ["C", 0.1667, 0.6667, 0.336], ["C", 0.3333, 0.0, 0.336], ["C", 0.1667, 0.1667, 0.336], ["C", 0.3333, 0.5, 0.336], ["C", 0.5, 0.8333, 0.336], ["C", 0.5, 0.3333, 0.336], ["C", 0.6667, 0.6667, 0.336], ["C", 0.8333, 0.0, 0.336], ["C", 0.6667, 0.1667, 0.336], ["C", 0.8333, 0.5, 0.336], ["C", 0.0, 0.8333, 0.336], ["C", 0.0, 0.3333, 0.336], ["H", 0.1667, 0.6667, 0.3144], ["H", 0.3333, 0.0, 0.3144], ["H", 0.1667, 0.1667, 0.3144], ["H", 0.3333, 0.5, 0.3144], ["H", 0.5, 0.8333, 0.3144], ["H", 0.5, 0.3333, 0.3144], ["H", 0.6667, 0.6667, 0.3144], ["H", 0.8333, 0.0, 0.3144], ["H", 0.6667, 0.1667, 0.3144], ["H", 0.8333, 0.5, 0.3144], ["H", 0.0, 0.8333, 0.3144], ["H", 0.0, 0.3333, 0.3144], ["Si", 0.0013, 0.5019, 0.9982], ["Si", 0.1685, 0.8364, 0.9995], ["Si", 0.0015, 0.0074, 0.9978], ["Si", 0.1716, 0.3414, 0.9988], ["Si", 0.3354, 0.668, 0.0005], ["Si", 0.338, 0.174, 0.9992], ["Si", 0.5046, 0.5015, 0.0], ["Si", 0.6665, 0.8297, 0.9991], ["Si", 0.5027, 0.0012, 0.0014], ["Si", 0.6678, 0.3358, 0.0], ["Si", 0.8386, 0.6704, 0.9976], ["Si", 0.8303, 0.1685, 0.0008], ["C", 0.1679, 0.6688, 0.0125], ["C", 0.3348, 0.0035, 0.0119], ["C", 0.1691, 0.1713, 0.0116], ["C", 0.3376, 0.5028, 0.0128], ["C", 0.5023, 0.8338, 0.0129], ["C", 0.5022, 0.3357, 0.0134], ["C", 0.6712, 0.6677, 0.0123], ["C", 0.8319, 0.0002, 0.012], ["C", 0.6665, 0.1693, 0.0137], ["C", 0.8357, 0.503, 0.0119], ["C", 0.0021, 0.8391, 0.0115], ["C", 0.0007, 0.3353, 0.0122], ["Si", 0.1664, 0.6667, 0.0503], ["Si", 0.3331, 0.0006, 0.0503], ["Si", 0.1669, 0.1674, 0.0498], ["Si", 0.3339, 0.5, 0.0505], ["Si", 0.5006, 0.8331, 0.0506], ["Si", 0.5003, 0.3338, 0.0507], ["Si", 0.6679, 0.6668, 0.0502], ["Si", 0.8332, 0.9996, 0.0501], ["Si", 0.6669, 0.1675, 0.051], ["Si", 0.8339, 0.5009, 0.0499], ["Si", 1.0, 0.8344, 0.0498], ["Si", 0.0003, 0.334, 0.0501], ["C", 0.1667, 0.5, 0.0632], ["C", 0.3333, 0.8333, 0.0632], ["C", 0.1667, 1.0, 0.0632], ["C", 0.3333, 0.3333, 0.0632], ["C", 0.5, 0.6667, 0.0632], ["C", 0.5, 0.1667, 0.0632], ["C", 0.6667, 0.5, 0.0632], ["C", 0.8333, 0.8333, 0.0632], ["C", 0.6667, 1.0, 0.0632], ["C", 0.8333, 0.3333, 0.0632], ["C", 0.0, 0.6667, 0.0632], ["C", 0.0, 0.1667, 0.0632], ["Si", 0.1667, 0.5, 0.1013], ["Si", 0.3333, 0.8333, 0.1013], ["Si", 0.1667, 1.0, 0.1013], ["Si", 0.3333, 0.3333, 0.1013], ["Si", 0.5, 0.6667, 0.1013], ["Si", 0.5, 0.1667, 0.1013], ["Si", 0.6667, 0.5, 0.1013], ["Si", 0.8333, 0.8333, 0.1013], ["Si", 0.6667, 1.0, 0.1013], ["Si", 0.8333, 0.3333, 0.1013], ["Si", 0.0, 0.6667, 0.1013], ["Si", 0.0, 0.1667, 0.1013], ["C", 0.1667, 0.6667, 0.114], ["C", 0.3333, 0.0, 0.114], ["C", 0.1667, 0.1667, 0.114], ["C", 0.3333, 0.5, 0.114], ["C", 0.5, 0.8333, 0.114], ["C", 0.5, 0.3333, 0.114], ["C", 0.6667, 0.6667, 0.114], ["C", 0.8333, 0.0, 0.114], ["C", 0.6667, 0.1667, 0.114], ["C", 0.8333, 0.5, 0.114], ["C", 0.0, 0.8333, 0.114], ["C", 0.0, 0.3333, 0.114], ["Si", 0.1667, 0.6667, 0.1519], ["Si", 0.3333, 0.0, 0.1519], ["Si", 0.1667, 0.1667, 0.1519], ["Si", 0.3333, 0.5, 0.1519], ["Si", 0.5, 0.8333, 0.1519], ["Si", 0.5, 0.3333, 0.1519], ["Si", 0.6667, 0.6667, 0.1519], ["Si", 0.8333, 0.0, 0.1519], ["Si", 0.6667, 0.1667, 0.1519], ["Si", 0.8333, 0.5, 0.1519], ["Si", 0.0, 0.8333, 0.1519], ["Si", 0.0, 0.3333, 0.1519], ["C", 1.0, 0.5, 0.1645], ["C", 0.1667, 0.8333, 0.1645], ["C", 0.0, 0.0, 0.1645], ["C", 0.1667, 0.3333, 0.1645], ["C", 0.3333, 0.6667, 0.1645], ["C", 0.3333, 0.1667, 0.1645], ["C", 0.5, 0.5, 0.1645], ["C", 0.6667, 0.8333, 0.1645], ["C", 0.5, 1.0, 0.1645], ["C", 0.6667, 0.3333, 0.1645], ["C", 0.8333, 0.6667, 0.1645], ["C", 0.8333, 0.1667, 0.1645], ["Si", 1.0, 0.5, 0.2026], ["Si", 0.1667, 0.8333, 0.2026], ["Si", 0.0, 0.0, 0.2026], ["Si", 0.1667, 0.3333, 0.2026], ["Si", 0.3333, 0.6667, 0.2026], ["Si", 0.3333, 0.1667, 0.2026], ["Si", 0.5, 0.5, 0.2026], ["Si", 0.6667, 0.8333, 0.2026], ["Si", 0.5, 1.0, 0.2026], ["Si", 0.6667, 0.3333, 0.2026], ["Si", 0.8333, 0.6667, 0.2026], ["Si", 0.8333, 0.1667, 0.2026], ["C", 0.1667, 0.6667, 0.2153], ["C", 0.3333, 0.0, 0.2153], ["C", 0.1667, 0.1667, 0.2153], ["C", 0.3333, 0.5, 0.2153], ["C", 0.5, 0.8333, 0.2153], ["C", 0.5, 0.3333, 0.2153], ["C", 0.6667, 0.6667, 0.2153], ["C", 0.8333, 0.0, 0.2153], ["C", 0.6667, 0.1667, 0.2153], ["C", 0.8333, 0.5, 0.2153], ["C", 0.0, 0.8333, 0.2153], ["C", 0.0, 0.3333, 0.2153], ["H", 0.1667, 0.6667, 0.2368], ["H", 0.3333, 0.0, 0.2368], ["H", 0.1667, 0.1667, 0.2368], ["H", 0.3333, 0.5, 0.2368], ["H", 0.5, 0.8333, 0.2368], ["H", 0.5, 0.3333, 0.2368], ["H", 0.6667, 0.6667, 0.2368], ["H", 0.8333, 0.0, 0.2368], ["H", 0.6667, 0.1667, 0.2368], ["H", 0.8333, 0.5, 0.2368], ["H", 0.0, 0.8333, 0.2368], ["H", 0.0, 0.3333, 0.2368], ["O", 0.4888, 0.1418, 0.8614], ["O", 0.678, 0.0872, 0.8815], ["O", 0.8369, 0.1863, 0.5845], ["N", 0.9974, 0.4592, 0.7298], ["N", 0.3881, 0.281, 0.9077], ["O", 0.967, 0.3137, 0.8402], ["O", 0.6575, 0.3283, 0.9675], ["O", 0.3481, 0.3343, 0.6276], ["O", 0.2547, 0.3682, 0.8648], ["O", 0.8873, 0.1588, 0.7094], ["O", 0.0283, 0.8127, 0.6958], ["Nb", 0.9994, 0.6234, 0.7101], ["O", 0.3204, 0.0067, 0.6754], ["N", 0.7265, 0.3015, 0.7389], ["O", 0.3443, 0.155, 0.5846], ["Nb", 0.135, 0.7229, 0.884], ["Sn", 0.0037, 0.1977, 0.9456], ["O", 0.7431, 0.3174, 0.7905], ["Nb", 0.2486, 0.5401, 0.9367], ["O", 0.5809, 0.3479, 0.6561], ["O", 0.9981, 0.0267, 0.9654], ["Nb", 0.0763, 0.3367, 0.8724], ["O", 0.1605, 0.6541, 0.6885], ["O", 0.8775, 0.751, 0.6398], ["Sn", 0.8428, 0.028, 0.605], ["Nb", 0.7718, 0.9728, 0.8885], ["N", 0.1879, 0.6626, 0.9203], ["Nb", 0.6203, 0.6711, 0.9358], ["O", 0.9138, 0.6314, 0.7463], ["Nb", 0.8807, 0.4546, 0.7613], ["Sn", 0.6086, 0.7826, 0.664], ["O", 0.6485, 0.6335, 0.6789], ["Nb", 0.957, 0.679, 0.6157], ["O", 0.9546, 0.1023, 0.8774], ["O", 0.6405, 0.3378, 0.5854], ["Nb", 0.0316, 0.6743, 0.9438], ["O", 0.3593, 0.1978, 0.9666], ["Sn", 0.3203, 0.4891, 0.6098], ["Nb", 0.6338, 0.0615, 0.9379], ["O", 0.1232, 0.7691, 0.6433], ["Nb", 0.5139, 0.3389, 0.6155], ["O", 0.9649, 0.1785, 0.6316], ["O", 0.5177, 0.4992, 0.9673], ["Nb", 0.5332, 0.9645, 0.8551], ["O", 0.4703, 0.4712, 0.584], ["O", 0.1633, 0.0168, 0.6301], ["Nb", 0.7222, 0.5359, 0.6578], ["Nb", 0.2934, 0.9881, 0.6104], ["O", 0.5655, 0.0443, 0.821], ["O", 0.8185, 0.168, 0.9679], ["Nb", 0.5114, 0.8419, 0.608], ["N", 0.1784, 0.5192, 0.6344], ["O", 0.6509, 0.16, 0.6836], ["O", 0.1078, 0.111, 0.6777], ["O", 0.4661, 0.9719, 0.583], ["O", 0.3353, 0.6603, 0.968], ["O", 0.5154, 0.9994, 0.969], ["Nb", 0.2659, 0.6992, 0.6544], ["O", 0.9988, 0.5035, 0.5873], ["N", 0.4564, 0.6777, 0.634], ["N", 0.1015, 0.5277, 0.8713], ["O", 0.0353, 0.6971, 0.8501], ["O", 0.9927, 0.0037, 0.5848], ["O", 0.8495, 0.6727, 0.5841], ["O", 0.3491, 0.8311, 0.8657], ["Nb", 0.9694, 0.501, 0.8359], ["O", 0.8559, 0.6791, 0.9649], ["N", 0.4611, 0.8398, 0.6774], ["O", 0.6462, 0.5125, 0.9251], ["O", 0.1624, 0.8324, 0.9666], ["Nb", 0.8127, 0.2942, 0.7079], ["O", 0.7486, 0.8069, 0.91], ["O", 0.0956, 0.3513, 0.9143], ["N", 0.8705, 0.4998, 0.6332], ["Nb", 0.6224, 0.2562, 0.8199], ["O", 0.487, 0.2932, 0.8128], ["Nb", 0.9448, 0.1381, 0.6745], ["O", 0.6374, 0.5394, 0.6241], ["O", 0.1625, 0.3479, 0.5847], ["O", 0.81, 0.9441, 0.6697], ["N", 0.5399, 0.1658, 0.9233], ["O", 0.9736, 0.6866, 0.9064], ["Sn", 0.9679, 0.3774, 0.6254], ["O", 0.2287, 0.9401, 0.8969], ["O", 0.153, 0.832, 0.5853], ["O", 0.94, 0.316, 0.668], ["Nb", 0.3966, 0.1172, 0.8944], ["O", 0.6561, 0.8067, 0.9663], ["N", 0.0033, 0.5154, 0.9639], ["Sn", 0.4662, 0.4754, 0.8808], ["O", 0.3542, 0.667, 0.5836], ["O", 0.5575, 0.8978, 0.92], ["Nb", 0.1354, 0.9484, 0.6683], ["O", 0.8265, 0.0953, 0.9228], ["O", 0.4734, 0.1405, 0.6273], ["Nb", 0.5237, 0.0228, 0.6586], ["O", 0.7717, 0.4164, 0.8428], ["N", 0.3664, 0.8737, 0.6294], ["O", 0.9986, 0.5289, 0.7984], ["N", 0.4318, 0.5845, 0.9197], ["O", 0.6429, 0.8649, 0.859], ["N", 0.1742, 0.3608, 0.9647], ["Nb", 0.512, 0.3239, 0.9411], ["N", 0.6732, 0.855, 0.5856], ["O", 0.833, 0.4944, 0.6909], ["N", 0.6536, 0.992, 0.633]]}, "structure_after_r2scan": {"lattice_angstrom": [[9.228, 5.328, 0.0], [-9.228, 5.328, 0.0], [0.0, 0.0, 49.716]], "sites_fractional": [["Si", 0.002, 0.5049, 0.5526], ["Si", 0.1673, 0.8348, 0.5511], ["Si", 0.0005, 0.0035, 0.5525], ["Si", 0.1685, 0.3371, 0.5525], ["Si", 0.3369, 0.6668, 0.5505], ["Si", 0.3353, 0.1664, 0.5516], ["Si", 0.4994, 0.4985, 0.5522], ["Si", 0.672, 0.839, 0.5516], ["Si", 0.4976, 0.998, 0.5504], ["Si", 0.6633, 0.3343, 0.5531], ["Si", 0.8371, 0.668, 0.5528], ["Si", 0.8358, 0.1728, 0.5516], ["C", 0.1688, 0.6682, 0.539], ["C", 0.3323, 0.0, 0.5379], ["C", 0.1681, 0.1686, 0.5397], ["C", 0.3344, 0.4998, 0.5383], ["C", 0.5019, 0.8334, 0.5379], ["C", 0.4992, 0.3331, 0.5387], ["C", 0.6682, 0.667, 0.5401], ["C", 0.8359, 0.0045, 0.5383], ["C", 0.6655, 0.168, 0.5395], ["C", 0.8325, 0.4991, 0.5395], ["C", 0.0002, 0.8352, 0.5392], ["C", 0.002, 0.3382, 0.5392], ["Si", 0.1672, 0.6671, 0.5009], ["Si", 0.3331, 0.0002, 0.5005], ["Si", 0.1672, 0.1673, 0.5013], ["Si", 0.3338, 0.4999, 0.5008], ["Si", 0.5008, 0.8335, 0.5005], ["Si", 0.5002, 0.3336, 0.501], ["Si", 0.6673, 0.6669, 0.5015], ["Si", 0.8343, 0.0013, 0.5008], ["Si", 0.6669, 0.1676, 0.5012], ["Si", 0.8333, 0.4999, 0.5014], ["Si", 0.0001, 0.834, 0.5011], ["Si", 0.0009, 0.3348, 0.5012], ["C", 0.1667, 0.5, 0.488], ["C", 0.3333, 0.8333, 0.488], ["C", 0.1667, 1.0, 0.488], ["C", 0.3333, 0.3333, 0.488], ["C", 0.5, 0.6667, 0.488], ["C", 0.5, 0.1667, 0.488], ["C", 0.6667, 0.5, 0.488], ["C", 0.8333, 0.8333, 0.488], ["C", 0.6667, 1.0, 0.488], ["C", 0.8333, 0.3333, 0.488], ["C", 0.0, 0.6667, 0.488], ["C", 0.0, 0.1667, 0.488], ["Si", 0.1667, 0.5, 0.4499], ["Si", 0.3333, 0.8333, 0.4499], ["Si", 0.1667, 1.0, 0.4499], ["Si", 0.3333, 0.3333, 0.4499], ["Si", 0.5, 0.6667, 0.4499], ["Si", 0.5, 0.1667, 0.4499], ["Si", 0.6667, 0.5, 0.4499], ["Si", 0.8333, 0.8333, 0.4499], ["Si", 0.6667, 1.0, 0.4499], ["Si", 0.8333, 0.3333, 0.4499], ["Si", 0.0, 0.6667, 0.4499], ["Si", 0.0, 0.1667, 0.4499], ["C", 0.1667, 0.6667, 0.4372], ["C", 0.3333, 0.0, 0.4372], ["C", 0.1667, 0.1667, 0.4372], ["C", 0.3333, 0.5, 0.4372], ["C", 0.5, 0.8333, 0.4372], ["C", 0.5, 0.3333, 0.4372], ["C", 0.6667, 0.6667, 0.4372], ["C", 0.8333, 0.0, 0.4372], ["C", 0.6667, 0.1667, 0.4372], ["C", 0.8333, 0.5, 0.4372], ["C", 0.0, 0.8333, 0.4372], ["C", 0.0, 0.3333, 0.4372], ["Si", 0.1667, 0.6667, 0.3993], ["Si", 0.3333, 0.0, 0.3993], ["Si", 0.1667, 0.1667, 0.3993], ["Si", 0.3333, 0.5, 0.3993], ["Si", 0.5, 0.8333, 0.3993], ["Si", 0.5, 0.3333, 0.3993], ["Si", 0.6667, 0.6667, 0.3993], ["Si", 0.8333, 0.0, 0.3993], ["Si", 0.6667, 0.1667, 0.3993], ["Si", 0.8333, 0.5, 0.3993], ["Si", 0.0, 0.8333, 0.3993], ["Si", 0.0, 0.3333, 0.3993], ["C", 1.0, 0.5, 0.3867], ["C", 0.1667, 0.8333, 0.3867], ["C", 0.0, 0.0, 0.3867], ["C", 0.1667, 0.3333, 0.3867], ["C", 0.3333, 0.6667, 0.3867], ["C", 0.3333, 0.1667, 0.3867], ["C", 0.5, 0.5, 0.3867], ["C", 0.6667, 0.8333, 0.3867], ["C", 0.5, 1.0, 0.3867], ["C", 0.6667, 0.3333, 0.3867], ["C", 0.8333, 0.6667, 0.3867], ["C", 0.8333, 0.1667, 0.3867], ["Si", 1.0, 0.5, 0.3486], ["Si", 0.1667, 0.8333, 0.3486], ["Si", 0.0, 0.0, 0.3486], ["Si", 0.1667, 0.3333, 0.3486], ["Si", 0.3333, 0.6667, 0.3486], ["Si", 0.3333, 0.1667, 0.3486], ["Si", 0.5, 0.5, 0.3486], ["Si", 0.6667, 0.8333, 0.3486], ["Si", 0.5, 1.0, 0.3486], ["Si", 0.6667, 0.3333, 0.3486], ["Si", 0.8333, 0.6667, 0.3486], ["Si", 0.8333, 0.1667, 0.3486], ["C", 0.1667, 0.6667, 0.336], ["C", 0.3333, 0.0, 0.336], ["C", 0.1667, 0.1667, 0.336], ["C", 0.3333, 0.5, 0.336], ["C", 0.5, 0.8333, 0.336], ["C", 0.5, 0.3333, 0.336], ["C", 0.6667, 0.6667, 0.336], ["C", 0.8333, 0.0, 0.336], ["C", 0.6667, 0.1667, 0.336], ["C", 0.8333, 0.5, 0.336], ["C", 0.0, 0.8333, 0.336], ["C", 0.0, 0.3333, 0.336], ["H", 0.1667, 0.6667, 0.3144], ["H", 0.3333, 0.0, 0.3144], ["H", 0.1667, 0.1667, 0.3144], ["H", 0.3333, 0.5, 0.3144], ["H", 0.5, 0.8333, 0.3144], ["H", 0.5, 0.3333, 0.3144], ["H", 0.6667, 0.6667, 0.3144], ["H", 0.8333, 0.0, 0.3144], ["H", 0.6667, 0.1667, 0.3144], ["H", 0.8333, 0.5, 0.3144], ["H", 0.0, 0.8333, 0.3144], ["H", 0.0, 0.3333, 0.3144], ["Si", 0.001, 0.5, 0.9984], ["Si", 0.167, 0.834, 0.9991], ["Si", 0.9998, 0.0039, 0.998], ["Si", 0.1687, 0.3377, 0.9994], ["Si", 0.3336, 0.6649, 0.0002], ["Si", 0.3366, 0.1725, 0.9991], ["Si", 0.5021, 0.4998, 1.0], ["Si", 0.6651, 0.8277, 0.9991], ["Si", 0.5009, 0.9987, 0.0013], ["Si", 0.6656, 0.3335, 0.9999], ["Si", 0.8378, 0.668, 0.9984], ["Si", 0.8268, 0.165, 0.0006], ["C", 0.1669, 0.6669, 0.0122], ["C", 0.3328, 0.0012, 0.0116], ["C", 0.1668, 0.1677, 0.0118], ["C", 0.3349, 0.5, 0.0129], ["C", 0.4999, 0.8306, 0.0127], ["C", 0.5005, 0.3342, 0.0133], ["C", 0.6694, 0.6652, 0.0122], ["C", 0.8307, 0.998, 0.0118], ["C", 0.6644, 0.1671, 0.0134], ["C", 0.8334, 0.4998, 0.0121], ["C", 0.0011, 0.8366, 0.0115], ["C", 0.9965, 0.3321, 0.0123], ["Si", 0.1666, 0.6666, 0.0502], ["Si", 0.3329, 0.0004, 0.0502], ["Si", 0.1669, 0.1672, 0.0501], ["Si", 0.3338, 0.4998, 0.0506], ["Si", 0.5001, 0.8325, 0.0506], ["Si", 0.5002, 0.3336, 0.0507], ["Si", 0.6678, 0.6666, 0.0502], ["Si", 0.8328, 0.9992, 0.0501], ["Si", 0.6666, 0.1671, 0.0509], ["Si", 0.834, 0.5002, 0.0502], ["Si", 0.0001, 0.8343, 0.0499], ["Si", 0.9999, 0.3334, 0.0504], ["C", 0.1667, 0.5, 0.0632], ["C", 0.3333, 0.8333, 0.0632], ["C", 0.1667, 1.0, 0.0632], ["C", 0.3333, 0.3333, 0.0632], ["C", 0.5, 0.6667, 0.0632], ["C", 0.5, 0.1667, 0.0632], ["C", 0.6667, 0.5, 0.0632], ["C", 0.8333, 0.8333, 0.0632], ["C", 0.6667, 1.0, 0.0632], ["C", 0.8333, 0.3333, 0.0632], ["C", 0.0, 0.6667, 0.0632], ["C", 0.0, 0.1667, 0.0632], ["Si", 0.1667, 0.5, 0.1013], ["Si", 0.3333, 0.8333, 0.1013], ["Si", 0.1667, 1.0, 0.1013], ["Si", 0.3333, 0.3333, 0.1013], ["Si", 0.5, 0.6667, 0.1013], ["Si", 0.5, 0.1667, 0.1013], ["Si", 0.6667, 0.5, 0.1013], ["Si", 0.8333, 0.8333, 0.1013], ["Si", 0.6667, 1.0, 0.1013], ["Si", 0.8333, 0.3333, 0.1013], ["Si", 0.0, 0.6667, 0.1013], ["Si", 0.0, 0.1667, 0.1013], ["C", 0.1667, 0.6667, 0.114], ["C", 0.3333, 0.0, 0.114], ["C", 0.1667, 0.1667, 0.114], ["C", 0.3333, 0.5, 0.114], ["C", 0.5, 0.8333, 0.114], ["C", 0.5, 0.3333, 0.114], ["C", 0.6667, 0.6667, 0.114], ["C", 0.8333, 0.0, 0.114], ["C", 0.6667, 0.1667, 0.114], ["C", 0.8333, 0.5, 0.114], ["C", 0.0, 0.8333, 0.114], ["C", 0.0, 0.3333, 0.114], ["Si", 0.1667, 0.6667, 0.1519], ["Si", 0.3333, 0.0, 0.1519], ["Si", 0.1667, 0.1667, 0.1519], ["Si", 0.3333, 0.5, 0.1519], ["Si", 0.5, 0.8333, 0.1519], ["Si", 0.5, 0.3333, 0.1519], ["Si", 0.6667, 0.6667, 0.1519], ["Si", 0.8333, 0.0, 0.1519], ["Si", 0.6667, 0.1667, 0.1519], ["Si", 0.8333, 0.5, 0.1519], ["Si", 0.0, 0.8333, 0.1519], ["Si", 0.0, 0.3333, 0.1519], ["C", 1.0, 0.5, 0.1645], ["C", 0.1667, 0.8333, 0.1645], ["C", 0.0, 0.0, 0.1645], ["C", 0.1667, 0.3333, 0.1645], ["C", 0.3333, 0.6667, 0.1645], ["C", 0.3333, 0.1667, 0.1645], ["C", 0.5, 0.5, 0.1645], ["C", 0.6667, 0.8333, 0.1645], ["C", 0.5, 1.0, 0.1645], ["C", 0.6667, 0.3333, 0.1645], ["C", 0.8333, 0.6667, 0.1645], ["C", 0.8333, 0.1667, 0.1645], ["Si", 1.0, 0.5, 0.2026], ["Si", 0.1667, 0.8333, 0.2026], ["Si", 0.0, 0.0, 0.2026], ["Si", 0.1667, 0.3333, 0.2026], ["Si", 0.3333, 0.6667, 0.2026], ["Si", 0.3333, 0.1667, 0.2026], ["Si", 0.5, 0.5, 0.2026], ["Si", 0.6667, 0.8333, 0.2026], ["Si", 0.5, 1.0, 0.2026], ["Si", 0.6667, 0.3333, 0.2026], ["Si", 0.8333, 0.6667, 0.2026], ["Si", 0.8333, 0.1667, 0.2026], ["C", 0.1667, 0.6667, 0.2153], ["C", 0.3333, 0.0, 0.2153], ["C", 0.1667, 0.1667, 0.2153], ["C", 0.3333, 0.5, 0.2153], ["C", 0.5, 0.8333, 0.2153], ["C", 0.5, 0.3333, 0.2153], ["C", 0.6667, 0.6667, 0.2153], ["C", 0.8333, 0.0, 0.2153], ["C", 0.6667, 0.1667, 0.2153], ["C", 0.8333, 0.5, 0.2153], ["C", 0.0, 0.8333, 0.2153], ["C", 0.0, 0.3333, 0.2153], ["H", 0.1667, 0.6667, 0.2368], ["H", 0.3333, 0.0, 0.2368], ["H", 0.1667, 0.1667, 0.2368], ["H", 0.3333, 0.5, 0.2368], ["H", 0.5, 0.8333, 0.2368], ["H", 0.5, 0.3333, 0.2368], ["H", 0.6667, 0.6667, 0.2368], ["H", 0.8333, 0.0, 0.2368], ["H", 0.6667, 0.1667, 0.2368], ["H", 0.8333, 0.5, 0.2368], ["H", 0.0, 0.8333, 0.2368], ["H", 0.0, 0.3333, 0.2368], ["O", 0.4806, 0.1257, 0.8634], ["O", 0.6527, 0.0532, 0.8851], ["O", 0.844, 0.1848, 0.5842], ["N", 0.9879, 0.4092, 0.7337], ["N", 0.3785, 0.2657, 0.908], ["O", 0.9484, 0.287, 0.8415], ["O", 0.6554, 0.3298, 0.9673], ["O", 0.3704, 0.338, 0.6283], ["O", 0.2389, 0.3507, 0.8641], ["O", 0.8494, 0.0752, 0.7118], ["O", 0.9777, 0.7278, 0.6947], ["Nb", 0.9998, 0.5689, 0.7128], ["O", 0.2676, 0.913, 0.6752], ["N", 0.716, 0.2443, 0.7429], ["O", 0.3421, 0.1513, 0.5846], ["Nb", 0.12, 0.7068, 0.8832], ["Sn", 0.9908, 0.1814, 0.946], ["O", 0.691, 0.3268, 0.7909], ["Nb", 0.2323, 0.5267, 0.9369], ["O", 0.5964, 0.3445, 0.6585], ["O", 0.9983, 0.0188, 0.9652], ["Nb", 0.0619, 0.3148, 0.8731], ["O", 0.1614, 0.6186, 0.6898], ["O", 0.8972, 0.7176, 0.6456], ["Sn", 0.8455, 0.0303, 0.6059], ["Nb", 0.7603, 0.9501, 0.8875], ["N", 0.1761, 0.6503, 0.9207], ["Nb", 0.5907, 0.6641, 0.9355], ["O", 0.8952, 0.5813, 0.7467], ["Nb", 0.8594, 0.4135, 0.7644], ["Sn", 0.5988, 0.7482, 0.6656], ["O", 0.6439, 0.607, 0.6819], ["Nb", 0.9458, 0.6131, 0.6141], ["O", 0.9433, 0.0821, 0.8773], ["O", 0.6465, 0.3352, 0.5857], ["Nb", 0.0203, 0.6682, 0.9439], ["O", 0.3534, 0.196, 0.9664], ["Sn", 0.3286, 0.4832, 0.6102], ["Nb", 0.6236, 0.0396, 0.9374], ["O", 0.1139, 0.7144, 0.6387], ["Nb", 0.5387, 0.3429, 0.6183], ["O", 0.9621, 0.1564, 0.6371], ["O", 0.5075, 0.497, 0.967], ["Nb", 0.5184, 0.9481, 0.855], ["O", 0.4858, 0.4815, 0.585], ["O", 0.1539, 0.9818, 0.6314], ["Nb", 0.7465, 0.5285, 0.6643], ["Nb", 0.2943, 0.9891, 0.61], ["O", 0.5473, 0.038, 0.8217], ["O", 0.8128, 0.161, 0.9674], ["Nb", 0.5071, 0.8371, 0.6069], ["N", 0.1995, 0.5063, 0.6388], ["O", 0.6737, 0.148, 0.6817], ["O", 0.0829, 0.0375, 0.6828], ["O", 0.472, 0.9749, 0.5827], ["O", 0.3306, 0.6497, 0.9674], ["O", 0.5124, 0.9961, 0.969], ["Nb", 0.2774, 0.7002, 0.6563], ["O", 0.0072, 0.5287, 0.5854], ["N", 0.4676, 0.6759, 0.6326], ["N", 0.0786, 0.5042, 0.8728], ["O", 0.0216, 0.6764, 0.8497], ["O", 0.9949, 0.0078, 0.5851], ["O", 0.8515, 0.6643, 0.5854], ["O", 0.335, 0.8108, 0.8647], ["Nb", 0.9511, 0.472, 0.8376], ["O", 0.858, 0.6696, 0.9656], ["N", 0.4706, 0.8321, 0.676], ["O", 0.6293, 0.5089, 0.9251], ["O", 0.1585, 0.8256, 0.966], ["Nb", 0.8092, 0.2403, 0.7129], ["O", 0.7293, 0.7848, 0.9088], ["O", 0.0812, 0.3313, 0.9151], ["N", 0.8637, 0.4426, 0.6343], ["Nb", 0.5895, 0.2463, 0.8224], ["O", 0.4502, 0.2825, 0.8215], ["Nb", 0.9364, 0.0812, 0.6788], ["O", 0.6768, 0.5359, 0.627], ["O", 0.171, 0.3486, 0.585], ["O", 0.8042, 0.9037, 0.6634], ["N", 0.536, 0.1547, 0.9243], ["O", 0.9622, 0.6749, 0.9068], ["Sn", 0.9911, 0.3588, 0.643], ["O", 0.2201, 0.9198, 0.8975], ["O", 0.1686, 0.8393, 0.5843], ["O", 0.9805, 0.2859, 0.6803], ["Nb", 0.3881, 0.1011, 0.8964], ["O", 0.6541, 0.8039, 0.9663], ["N", 0.9999, 0.5068, 0.9637], ["Sn", 0.4518, 0.4546, 0.8805], ["O", 0.3528, 0.6646, 0.5836], ["O", 0.5365, 0.8612, 0.924], ["Nb", 0.086, 0.8676, 0.6674], ["O", 0.8145, 0.068, 0.9231], ["O", 0.4766, 0.1374, 0.6292], ["Nb", 0.5401, 0.0223, 0.6558], ["O", 0.756, 0.3928, 0.8446], ["N", 0.3708, 0.8714, 0.6293], ["O", 0.9744, 0.4781, 0.7993], ["N", 0.4069, 0.5625, 0.9177], ["O", 0.6372, 0.8572, 0.8566], ["N", 0.1595, 0.349, 0.9652], ["Nb", 0.5095, 0.3196, 0.9414], ["N", 0.6767, 0.86, 0.5857], ["O", 0.8322, 0.4401, 0.693], ["N", 0.6594, 0.9977, 0.6308]]}, "definitions": "The barrier for holes is the channel's valence edge less the insulator's, and that for electrons is the insulator's conduction edge less the channel's. By our own rule, the glass's valence edge passes over one filled level for every 20 anions, which in oxides usually puts it 0.2 to 0.7 eV under the highest, and with nitrogen can put it further. Its conduction edge passes over up to as many empty levels that are spread over fewer than ten atoms.", "run_times": ["r²SCAN and HSE06 on the channel's crystal (8 atoms): 8 s on 16 vCPUs (Intel Xeon).", "melt, quench and vibrations of the glass with PET-MAD, 6 runs (102 atoms): 1,849 to 1,999 s each on 4 vCPUs (AMD EPYC).", "r²SCAN relaxation of the glass in the DFT code, 6 runs (102 atoms): 326 to 977 s each on 16 vCPUs (Intel Xeon).", "levels of the glass in the DFT code, once with HSE06 and twice with dielectric-dependent PBE0, 6 runs (102 atoms): 432 to 887 s each on 16 vCPUs (Intel Xeon).", "melt and quench of the insulator on the channel with PET-MAD, 10 runs (274 atoms): 1,316 to 1,963 s each on 16 vCPUs (AMD EPYC).", "r²SCAN relaxation of the stack in the DFT code, 10 runs (370 atoms): 217 to 728 s each on 16 vCPUs (Intel Xeon)."]}